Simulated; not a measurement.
{"property": "hyperfine couplings of a paramagnetic defect, as ESR and ENDOR would see them", "host": "diamond", "formula": "C", "defect": "As on a site of C next to a vacancy of C", "symbol": "As_C–v_C", "charge": 1, "spin_S": "1", "method": "Every coupling is calculated by DFT, and not measured, in the plane-wave PAW program VASP 6.6.1 (a patched build), with the tensors as in Szász, Hornos, Marsman and Gali (Phys. Rev. B 88, 075202). Each is under its method's name: the screened hybrid HSE06; DD-PBE0, an unscreened hybrid with a share of 1/ε∞ = 0.173 of exact exchange (with ε∞ from r²SCAN in our DFT code); the meta-GGA r²SCAN; or the GGA PBEsol. With less exact exchange a trapped carrier tends to spread further. The cell has 216 sites, on r²SCAN's lattice from our DFT code, with the Γ point alone, a cutoff of 400 eV and the PAW files As_GW and C. The starting structure and the spin came from an earlier search over sites, shapes and spins, in r²SCAN and HSE06 in our DFT code. HSE06 relaxed it at that spin, aiming at forces under 0.05 eV/Å. Each method was then made self-consistent at that one structure and spin, from HSE06's orbitals. The contact term includes VASP's perturbative term for the core's polarisation at C, which VASP finds with a GGA's potential in every method. It leaves out the frozen core's polarisation at As. The calculation is scalar-relativistic, with no spin–orbit coupling, and so has no g shift and no orbital term. It has no vibrations either. Nuclear spins, moments and abundances are from EasySpin's table, after Stone (IAEA INDC(NDS)-0658 and 0650).", "lab_check": "For nuclei other than transition-metal guests' own, the method passed its check against 73 measured couplings of 45 centres: HSE06's median error in a coupling's size was 7%, with 65 within 30%. DD-PBE0's was 7%, r²SCAN's 10% and PBEsol's 19%. HSE06's median error in 16 measured quadrupole couplings' sizes was 8%, and 58 of 71 centres had the point group of their source's model. Signs weren't checked, and many of the measured values were read from abstracts or from others' tables. Another 8 measured centres have no finished calculation.", "known_error": "In tests in HSE06 on a few centres, the largest coupling of the atom with the most spin changed by up to 7% in a cell twice as large (5 centres, in SiC, AlN, Si₃N₄ and HfO₂), by up to 3% with a higher cutoff and finer grids (9 centres), and by under 1% when relaxed further (10). In the first two of those tests, weaker couplings changed by up to 11% and 6%. All of those were at the Γ point. For five more centres in smaller cells of InGaZnO₄, In₂O₃ and ZnO, three of them at a mean-value point, the higher cutoff and finer grids changed none by over 4%. In narrower gaps the spin reaches further, and the errors are larger: for Se⁺ in Si, in PBEsol, 512 sites on a mesh changed the nearest Si's coupling by about 20%, and a weaker one by over a factor of two. Each PAW file was tested on a few small radicals or free ions, against all-electron X2C in PySCF in the same functional, with the coupling's operator by our own code. Each isotope below has VASP's error in a for the worst test with s-like spin, and for the worst with pure p or d spin, whose a comes from polarisation alone, where there was such a test. Those errors are percentages of the all-electron HSE06 value, and a positive one lies on the side away from zero. With p or d spin, much of r²SCAN's and PBEsol's difference from HSE06 in a is this error in the core's treatment, so b and the atoms' spins compare the functionals more fairly. The field gradients weren't tested in that way. Quadrupole couplings of B, Zn, Ga, Ge and In may be somewhat off. Searching 61 defects again, with three times the random moves, found a lower state at 7 of their 183 stable charges (4%).", "definitions": "Couplings are for H = S·A·I, with the state's whole spin S, and include the sign of the isotope's magnetic moment. The isotropic part a is the contact term. The axial part b is half of the dipolar principal value of largest size, so an axial tensor has a + 2b along its axis and a − b across it. At g = 2, 28.0 MHz splits a line by 1 mT. Vzz is the electric field gradient's principal value of largest size, and η is |Vxx − Vyy|/|Vzz|. In the methods other than HSE06, b and Vzz are from the principal values whose axes lie nearest to HSE06's. An atom's spin is the net spin, in electrons, of all the space that is nearer to it than to any other atom, so a vacancy's is shared among its neighbours. The parts by angular momentum are those within its PAW sphere, which misses much of a diffuse orbital and can take in some of a neighbour's. Places are in Å from the defect's middle. They and the axes are in the Cartesian frame of the primitive cell below. A small v is a vacancy.", "notes": ["Another state, with S = 0, was relaxed too, and in HSE06 lies 0.15 eV above this one."], "structure_in_HSE06": {"in_words": "One As lies about midway between a 4-fold site of C and a 4-fold site of C, both empty, with 6 C at 2.02 Å.", "atoms_as_element_x_y_z_spin": ["As 0.00 0.00 0.00 -0.03", "C 1.37 0.58 1.37 0.20", "C -0.58 -1.37 1.37 0.20", "C 1.37 -1.37 -0.58 0.20", "C 0.58 1.37 -1.37 0.20", "C -1.37 -0.58 -1.37 0.20", "C -1.37 1.37 0.58 0.20"]}, "spin_on_all_atoms_by_element": {"HSE06": {"As": -0.03, "C": 2.03}, "DD-PBE0": {"As": -0.01, "C": 2.01}, "r²SCAN": {"As": -0.02, "C": 2.02}, "PBEsol": {"As": 0.03, "C": 1.98}}, "isotopes": {"⁷⁵As": {"I": "3/2", "γ/2π_MHz/T": 7.315, "Q_barn": 0.314, "natural_abundance_percent": 100.0, "tests_on_radicals": {"with s-like spin": {"all_electron_a_in_HSE06_MHz": 1127, "VASP's_error_percent": {"HSE06": 2, "r²SCAN": -3, "PBEsol": 3}}, "with pure p spin": {"all_electron_a_in_HSE06_MHz": -25.0, "VASP's_error_percent": {"HSE06": 43, "r²SCAN": 218, "PBEsol": -30}}, "VASP's_error_in_b_in_HSE06_percent": 1}}, "¹³C": {"I": "1/2", "γ/2π_MHz/T": 10.708, "natural_abundance_percent": 1.07, "tests_on_radicals": {"with s-like spin": {"all_electron_a_in_HSE06_MHz": 288, "VASP's_error_percent": {"HSE06": 1, "r²SCAN": 9, "PBEsol": 5}}, "with pure p spin": {"all_electron_a_in_HSE06_MHz": 83.2, "VASP's_error_percent": {"HSE06": 5, "r²SCAN": 40, "PBEsol": 19}}, "VASP's_error_in_b_in_HSE06_percent": 3}}}, "about_the_shells": "No symmetry was imposed on the runs. The approximate point group has those of the crystal's operations that keep the nearby atoms within 0.07 Å (0.2 Å in a flexible network, if its bonds match), and the main spins and their couplings within 15%, in HSE06 or on a mesh if one was run. Spins and tensors are averaged over it, since the supercell and its k-point often have less symmetry than the defect. Where they split like nuclei by more than that, the group found is too low. A shell is the nuclei of one element that lie about as far from the defect's middle and whose principal values match within about 5% of the largest, by symmetry or by chance. Its values are their mean, and its place, neighbours and axis are those of one of them. Only the defect's own atoms, those with the most spin and the most strongly coupled are given, and none that lies nearly as close to the defect's image in the next cell. The values are for one frozen structure, whose spin can be gathered on fewer atoms than ESR finds. A real centre that hops or tunnels between like distortions shows their average, and one on another of the host's sites may differ.", "approximate_point_group": "D3d", "shells": [{"nucleus": "⁷⁵As", "count": 1, "role": "the defect's own", "place_Å": "0.00 0.00 0.00", "from_the_nearest_atom_with_the_most_spin_Å": 2.02, "neighbours": "6 C at 2.02 Å", "spin_on_each_atom": {"HSE06": -0.025, "DD-PBE0": -0.011, "r²SCAN": -0.022, "PBEsol": 0.025}, "spin_in_its_sphere_in_HSE06": {"s": -0.024, "p": -0.081, "d": 0.091}, "isotropic_a_MHz": {"HSE06": -255, "DD-PBE0": -207, "r²SCAN": -180, "PBEsol": -95.3}, "axial_b_MHz": {"HSE06": 4.54, "DD-PBE0": 3.81, "r²SCAN": 3.06, "PBEsol": 2.04}, "principal_values_in_HSE06_MHz": [-260, -260, -246], "axis_of_b_in_HSE06": "0.58 -0.58 0.58", "quadrupole_coupling_eQVzz/h_MHz": {"HSE06": 57.0, "DD-PBE0": 57.2, "r²SCAN": 56.5, "PBEsol": 59.0}, "η_in_HSE06": 0.0}, {"nucleus": "¹³C", "count": 6, "role": "the one with the most spin in HSE06", "place_Å": "-1.37 -0.58 -1.37", "neighbours": "3 C at 1.51 to 1.54 Å and 1 As at 2.02 Å", "spin_on_each_atom": {"HSE06": 0.201, "DD-PBE0": 0.189, "r²SCAN": 0.175, "PBEsol": 0.155}, "spin_in_its_sphere_in_HSE06": {"s": 0.012, "p": 0.129}, "isotropic_a_MHz": {"HSE06": 29.8, "DD-PBE0": 27.0, "r²SCAN": 30.6, "PBEsol": 20.2}, "core's_part_of_a_in_HSE06_MHz": -13.6, "axial_b_MHz": {"HSE06": 11.8, "DD-PBE0": 11.1, "r²SCAN": 10.5, "PBEsol": 8.94}, "principal_values_in_HSE06_MHz": [53.3, 18.1, 17.9], "axis_of_b_in_HSE06": "0.57 0.60 0.57"}, {"nucleus": "¹³C", "count": 12, "place_Å": "-3.14 -2.25 -1.34", "from_the_nearest_atom_with_the_most_spin_Å": 2.44, "neighbours": "4 C at 1.53 to 1.55 Å", "spin_on_each_atom": {"HSE06": 0.019, "DD-PBE0": 0.018, "r²SCAN": 0.019, "PBEsol": 0.018}, "spin_in_its_sphere_in_HSE06": {"s": 0.001, "p": 0.014}, "isotropic_a_MHz": {"HSE06": 3.54, "DD-PBE0": 3.23, "r²SCAN": 3.88, "PBEsol": 2.45}, "core's_part_of_a_in_HSE06_MHz": -1.48, "axial_b_MHz": {"HSE06": 1.42, "DD-PBE0": 1.39, "r²SCAN": 1.41, "PBEsol": 1.27}, "principal_values_in_HSE06_MHz": [6.38, 2.2, 2.05], "axis_of_b_in_HSE06": "0.62 0.63 0.47"}, {"nucleus": "¹³C", "count": 6, "place_Å": "3.11 -3.11 -0.46", "from_the_nearest_atom_with_the_most_spin_Å": 2.46, "neighbours": "4 C at 1.54 to 1.56 Å", "spin_on_each_atom": {"HSE06": 0.016, "DD-PBE0": 0.016, "r²SCAN": 0.017, "PBEsol": 0.015}, "spin_in_its_sphere_in_HSE06": {"s": 0.001, "p": 0.012}, "isotropic_a_MHz": {"HSE06": 3.6, "DD-PBE0": 3.3, "r²SCAN": 3.98, "PBEsol": 2.57}, "core's_part_of_a_in_HSE06_MHz": -1.25, "axial_b_MHz": {"HSE06": 1.2, "DD-PBE0": 1.18, "r²SCAN": 1.2, "PBEsol": 1.07}, "principal_values_in_HSE06_MHz": [6.01, 2.4, 2.4], "axis_of_b_in_HSE06": "-0.61 0.61 0.51"}, {"nucleus": "¹³C", "count": 6, "place_Å": "-2.20 0.42 -2.20", "from_the_nearest_atom_with_the_most_spin_Å": 1.54, "neighbours": "4 C at 1.54 to 1.56 Å", "spin_on_each_atom": {"HSE06": 0.001, "DD-PBE0": 0.002, "r²SCAN": 0.001, "PBEsol": 0.005}, "spin_in_its_sphere_in_HSE06": {"s": -0.001, "p": -0.001}, "isotropic_a_MHz": {"HSE06": -3.83, "DD-PBE0": -3.41, "r²SCAN": -3.33, "PBEsol": -2.4}, "core's_part_of_a_in_HSE06_MHz": 0.01, "axial_b_MHz": {"HSE06": 0.53, "DD-PBE0": 0.53, "r²SCAN": 0.52, "PBEsol": 0.52}, "principal_values_in_HSE06_MHz": [-4.39, -4.34, -2.78], "axis_of_b_in_HSE06": "0.63 0.44 0.63"}, {"nucleus": "¹³C", "count": 12, "place_Å": "0.45 1.38 2.26", "from_the_nearest_atom_with_the_most_spin_Å": 1.51, "neighbours": "4 C at 1.51 to 1.56 Å", "spin_on_each_atom": {"HSE06": 0.01, "DD-PBE0": 0.01, "r²SCAN": 0.01, "PBEsol": 0.013}, "spin_in_its_sphere_in_HSE06": {"s": -0.001, "p": 0.006}, "isotropic_a_MHz": {"HSE06": -2.83, "DD-PBE0": -2.44, "r²SCAN": -2.15, "PBEsol": -1.5}, "core's_part_of_a_in_HSE06_MHz": -0.76, "axial_b_MHz": {"HSE06": 0.99, "DD-PBE0": 0.98, "r²SCAN": 1.0, "PBEsol": 0.93}, "principal_values_in_HSE06_MHz": [-4.17, -3.47, -0.85], "axis_of_b_in_HSE06": "-0.02 0.80 0.60"}], "zero_field_splitting": {"about": "It's for H = D(Sz² − S(S+1)/3) + E(Sx² − Sy²), and has only the electrons' magnetic dipole interaction, in one spin-polarised determinant. That leaves out spin–orbit coupling, which matters beside heavier atoms, or where two spins share one atom or a diatomic. It isn't corrected for spin contamination, which can change it by tens of per cent. A D or an E under about 150 MHz can be wholly the supercell's, and where E is near D/3, D's sign means little. Unless symmetry makes it zero, a small E beside a large D is rough, and is given only as a bound. It missed its check against 8 measured centres in diamond, SiC and h-BN: HSE06's median error in D's size was 42%, with 6 too large, and PBEsol's was 23%.", "D_MHz": {"HSE06": 966, "DD-PBE0": 841, "r²SCAN": 798, "PBEsol": 585}, "size_of_E_MHz": {"HSE06": 0, "DD-PBE0": 0, "r²SCAN": 0, "PBEsol": 0}, "axis_in_HSE06": "0.58 -0.58 0.58"}, "agreement_between_methods": {"about": "Each is against HSE06. The overlap is 1 − Σ|s − s′|/Σ(|s| + |s′|) over all atoms, and is 1 where their spins are the same. The counts and the mean are over the shells above that have a principal value of 5 MHz or more in HSE06, and the mean is of the changes' sizes, in the principal value whose axis lies nearest to that of HSE06's largest.", "DD-PBE0": {"overlap_of_the_atoms'_spins": 0.96, "shells_with_the_same_sign_of_a": "4 of 4", "same_strongest_shell": true, "mean_change_in_the_largest_principal_value_percent": 10}, "r²SCAN": {"overlap_of_the_atoms'_spins": 0.92, "shells_with_the_same_sign_of_a": "4 of 4", "same_strongest_shell": true, "mean_change_in_the_largest_principal_value_percent": 11}, "PBEsol": {"overlap_of_the_atoms'_spins": 0.86, "shells_with_the_same_sign_of_a": "4 of 4", "same_strongest_shell": true, "mean_change_in_the_largest_principal_value_percent": 34}}, "host_crystal": {"space_group": "Fd-3m", "primitive_cell_Å": ["0.0000 1.7799 -1.7799", "-1.7799 -1.7799 0.0000", "0.0000 1.7799 1.7799"], "supercell_matrix": [[-3, 0, 3], [-3, 0, -3], [-3, -6, -3]], "nearest_image_Å": 10.7}, "run_times": ["a rough start in PBEsol or PBEsol+U, an HSE06 relaxation, and the couplings in HSE06 and then in the three other methods, in VASP (215 atoms): 2,609 s on 16 vCPUs (AMD EPYC).", "a rough start in PBEsol or PBEsol+U and an HSE06 relaxation of the other state, in VASP (215 atoms): 2,328 s on 16 vCPUs (AMD EPYC)."]}